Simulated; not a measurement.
{"formula": "La3Al2Ge2", "space_group": "Immm", "property": "magnetic moments under pressure", "method": {"name": "r²SCAN, from cells of slightly less and more volume with the shape and atoms relaxed, at 0 K", "program": "dft", "known_error": "In our tests of r²SCAN on three strongly magnetic metals, the net moment's fall with pressure was within 12% of the measured one in two of them, but three times too small in YFe₂, and in 29 crystals whose d ln m/d ln V was 1 or more, another meta-GGA found no magnetic order in half, and typically differed by a factor of two in the rest."}, "notes": ["The remaining notes are on the crystal's structure and ground state.", "r²SCAN can give a metal moments that are too large, or that the real one lacks, and can choose the wrong order."], "caution": "The crystal's structure or ground state is in some doubt; see the notes after the results.", "structure": {"cell": {"a": 4.175, "b": 4.549, "c": 19.331}, "sites": [["La", "2a", 0, 0, 0], ["La", "4j", 0.5, 0, 0.1873], ["Al", "4i", 0, 0, 0.4341], ["Ge", "4j", 0.5, 0, 0.3591]], "relaxed_in": "r²SCAN", "starting_structure": "a guess, made by putting other elements into a known structure and scaling its cell"}, "values": {"log_moment_slope_with_log_volume": 0.12, "hydrostatic_bulk_modulus_GPa": 65.8}, "ground_state": {"method": "r²SCAN", "program": "dft", "energy_above_hull_meV_per_atom": 0, "magnetic_order": "antiferromagnetic"}, "notes_on_the_results": {"notes": ["With 2% less and more volume (steps of 0.02 in ln V), and the shape and atoms relaxed, in the same magnetic order, the pressure changes by +1.37 and −1.26 GPa, which is a bulk modulus of 65.8 GPa. Each 1% of volume changes a by 0.26%, b by 0.43% and c by 0.31%.", "The integral of the spin density's size, which is 0.18 μB per atom, changes by −0.25% when squeezed and by +0.23% when stretched, so d ln m/d ln V is 0.12.", "The remaining notes are on the crystal's structure and ground state.", "Learned potentials relaxed some other structures of this formula and put them higher, and DFT didn't calculate them, so one may still be lower."]}, "run_times": {"this_property": ["r²SCAN relaxation in a fixed cell, 6 runs (14 atoms, 252 k-points, spin-polarised): from 37 s (3 steps) to 67 s (4 steps) on 16 vCPUs (AMD EPYC), summing to 5.2 min."]}}